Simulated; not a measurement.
{"formula": "C11H11ClN2O3", "space_group": "P-1", "property": "effective masses", "method": {"name": "r²SCAN+rVV10 without spin–orbit coupling or phonons, as the bare bands' conductivity masses, averaged over each edge's carriers at 300 K", "program": "The DFT code and BoltzTraP2 26.3.1"}, "notes": ["A carrier's mass is the harmonic mean over directions.", "The distance to the next band is the least at one k-point, among the states within 0.1 eV of the edge.", "Coordinates of k are in the reciprocal axes of the conventional cell.", "The remaining notes are on the crystal's structure and ground state.", "In a crystal of molecules, the gap in r²SCAN+rVV10 was typically 35 to 45% narrower than by G₀W₀ in our tests."], "caution": "The crystal's structure or ground state is in some doubt; see the notes after the results.", "values": {"electron_mass_mₑ": 5.7, "electron_masses_by_direction_mₑ": {"at 3° from a": 3.0, "at 14° from [01−1]": 5.9, "at 25° from [1−1−1]": 32}, "electron_density_of_states_mass_mₑ": 6.5, "effective_density_of_conduction_states_at_300_K_per_cm3": 4.2e+20, "conduction_bottom_at": "zone-boundary point k = (0.5, 0.5, 0.5)", "distance_to_the_next_conduction_band_eV": 0.17, "hole_mass_mₑ": 17, "hole_masses_by_direction_mₑ": {"at 9° from b": 12, "at 20° from [10−1]": 18, "at 16° from [1−11]": 32}, "hole_density_of_states_mass_mₑ": 18, "effective_density_of_valence_states_at_300_K_per_cm3": 1.9e+21, "valence_top_at": "near k = (0.05, −0.41, 0.09)", "distance_to_the_next_valence_band_eV": 0.0}, "structure": {"cell": {"a": 7.387, "b": 8.297, "c": 9.36, "alpha": 82.67, "beta": 75.97, "gamma": 71.91}, "sites": [["C", "2i", 0.0283, 0.1377, 0.1688], ["C", "2i", 0.0287, 0.9826, 0.7269], ["C", "2i", 0.0674, 0.6889, 0.8174], ["C", "2i", 0.181, 0.9258, 0.6063], ["C", "2i", 0.2191, 0.6355, 0.6967], ["C", "2i", 0.2406, 0.0502, 0.4951], ["C", "2i", 0.252, 0.4613, 0.3444], ["C", "2i", 0.2603, 0.2813, 0.3859], ["C", "2i", 0.2761, 0.7538, 0.5897], ["C", "2i", 0.2688, 0.3467, 0.7865], ["C", "2i", 0.2857, 0.9253, 0.0344], ["H", "2i", 0.0433, 0.883, 0.2645], ["H", "2i", 0.0186, 0.6006, 0.9016], ["H", "2i", 0.1056, 0.5448, 0.3833], ["H", "2i", 0.1164, 0.3502, 0.8008], ["H", "2i", 0.1939, 0.8486, 0.0238], ["H", "2i", 0.2963, 0.3687, 0.8908], ["H", "2i", 0.352, 0.8768, 0.1296], ["H", "2i", 0.3539, 0.495, 0.3935], ["H", "2i", 0.3626, 0.224, 0.7481], ["H", "2i", 0.3944, 0.7115, 0.4959], ["H", "2i", 0.3981, 0.9212, 0.9344], ["O", "2i", 0.1751, 0.0996, 0.0486], ["O", "2i", 0.3178, 0.4698, 0.674], ["O", "2i", 0.3872, 0.1603, 0.3009], ["N", "2i", 0.1647, 0.2231, 0.5059], ["N", "2i", 0.3734, 0.0054, 0.3742], ["Cl", "2i", 0.3237, 0.5002, 0.1499]], "relaxed_in": "r²SCAN+rVV10", "starting_structure": "a measured one from the Crystallography Open Database"}, "ground_state": {"method": "r²SCAN+rVV10", "program": "dft", "energy_above_hull_meV_per_atom": 345, "magnetic_order": "none"}, "notes_on_the_results": {"notes": ["The valence band comes within 0.02 eV of its top at a point near k = (−0.07, 0.33, 0.11) too.", "The remaining notes are on the crystal's structure and ground state.", "Its volume ends 8% smaller and its cell's a ends 6% shorter than in the measured structure from which it began. The calculation leaves out thermal and zero-point expansion."], "on_the_method": {"known_error": "We have no test on crystals of molecules or on bands as narrow as its electrons' and holes', whose masses depend strongly on the functional, and whose real carriers often hop as small polarons."}}, "run_times": {"this_property": ["r²SCAN+rVV10 single point with band energies, 5 runs (56 atoms, 3×3×3 k-mesh): from 11 s (bands at 1 k-point) to 49 s (bands at 320 k-points) on 16 vCPUs (AMD EPYC), summing to 2.6 min.", "BoltzTraP2, band interpolation and Boltzmann transport (56 atoms, 6 bands, 326 irreducible k-points): 2 s on 4 vCPUs (AMD EPYC).", "Together these used 42 vCPU-minutes."]}}